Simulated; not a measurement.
{"formula": "CdSiP2", "space_group": "I-42d", "property": "core-level binding energy in X-ray photoemission", "of": {"line": "P 2p3/2"}, "method": {"name": "HSE06 without the valence electrons' spin–orbit coupling, with a core electron taken out of one atom in a supercell of 64 atoms, and the valence electrons relaxed (ΔSCF)", "program": "dft", "known_error": "In our tests without moments, this calculation in HSE06 missed 25 measured lines of B to Ti by 0.45 eV on average, mostly on the low side."}, "notes": ["The hole leaves the supercell charged. The DFT code adds 0.19 eV for its periodic images, with the electrons' permittivity of 9.4 to 9.7 that it gives in r²SCAN.", "Counted from the valence band's top, an energy tells as much of that top as of the atom's charge, and a spectrum that is counted from the Fermi level would lie higher.", "The energies are the calculation's own, with no measured line to set their scale. In the supercell, the DFT code's search for a lower state of the electrons was off. Satellites, vibrations and surfaces are left out.", "The remaining notes are on the crystal's structure and ground state.", "The gap in r²SCAN is typically 20 to 30% too narrow, by our tests."], "structure": {"cell": {"a": 5.694, "c": 10.482}, "sites": [["Cd", "4a", 0, 0, 0], ["Si", "4b", 0, 0, 0.5], ["P", "8d", 0.2962, 0.25, 0.125]], "relaxed_in": "r²SCAN", "starting_structure": "a calculated one from the Open Quantum Materials Database"}, "values": {"binding_energy_from_the_valence_band_top_eV": 127.89, "counted_from": "the valence band's top"}, "ground_state": {"method": "r²SCAN", "program": "dft", "energy_above_hull_meV_per_atom": 0, "magnetic_order": "none"}, "notes_on_the_results": {"notes": ["The same calculation in plain r²SCAN gives 129.98 eV. Part of that difference is the core's own, and alike in all of the element's crystals."]}, "run_times": {"this_property": ["HSE06 single point (8 atoms, 72 k-points): 16 s on 16 vCPUs (AMD EPYC).", "r²SCAN DFPT permittivity and Born charges with their ground state (8 atoms, 5×5×5 k-mesh, 5×5×5 k-mesh for the density and further k-points of its own for the field's response): 12 s on 16 vCPUs (AMD EPYC).", "pydefect, image-charge correction: 1 s on 4 vCPUs (AMD EPYC).", "HSE06 ΔSCF core-level binding energy from a ground state and a spin-polarised core-hole run (64 atoms, 9 k-points): 32 min on 32 vCPUs (Intel Xeon).", "r²SCAN single point (8 atoms, 72 k-points): 4 s on 4 vCPUs (AMD EPYC).", "r²SCAN ΔSCF core-level binding energy from a ground state and a spin-polarised core-hole run (64 atoms, 9 k-points): 1.8 min on 16 vCPUs (AMD EPYC).", "Together these used 18 vCPU-hours."]}}